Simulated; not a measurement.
{"formula": "CuTi2Se4", "space_group": "Fd-3m", "property": "electric field gradients and quadrupole couplings", "method": {"name": "r²SCAN", "program": "dft", "known_error": "In our tests on 74 crystals, none a known magnet or with a U, 83 quadrupole couplings lay typically 10% from the measured ones, but small ones can be far off, and in four salts with nearly degenerate d orbitals Fe's Mössbauer splittings were mostly 1.6 to 3 times too large."}, "notes": ["The gradients are for atoms at rest. Vzz is the tensor's principal value of largest size. A coupling is the size of eQVzz/h, for the isotope's tabulated quadrupole moment Q (Stone, IAEA, INDC(NDS)-0833, 2021).", "The gradients are those of the magnetic state, whose order, uneven filling of the orbitals or slight distortion can give a site a gradient or an asymmetry that the structure's symmetry forbids. Where it makes a site's atoms differ, the largest is given. An NQR line leaves out the hyperfine field of that order, which would split it.", "The remaining notes are on the crystal's structure and ground state.", "Without a U, r²SCAN can turn an insulating sulfide or selenide with moments into a metal, as r²SCAN did GaV₄S₈ in our tests, though most such metals had no gap in HSE06 either."], "caution": "Some of these results are doubtful; see the notes after them.", "values": {"sites": {"Cu": {"Vzz_1e21_V_per_m2": 0.0}, "Ti": {"Vzz_1e21_V_per_m2": 1.54, "asymmetry": 0.0, "Vzz_axis": "along ⟨111⟩", "isotope": "49Ti", "quadrupole_coupling_size_MHz": 9.21, "highest_NQR_line_MHz": 1.97}, "Se": {"Vzz_1e21_V_per_m2": 3.14, "asymmetry": 0.0}}}, "structure": {"origin_choice": 2, "cell": {"a": 10.52}, "sites": [["Cu", "8a", 0.125, 0.125, 0.125], ["Ti", "16d", 0.5, 0.5, 0.5], ["Se", "32e", 0.2545, 0.2545, 0.2545]], "relaxed_in": "r²SCAN", "starting_structure": "a calculated one from the Alexandria database"}, "ground_state": {"method": "r²SCAN", "program": "dft", "energy_above_hull_meV_per_atom": 4, "magnetic_order": "ferromagnetic"}, "notes_on_the_results": {"notes": ["Among the atoms of Ti, Vzz lies along 4 different directions.", "At Se, a coarser mesh of k-points may change the gradient by up to a quarter, or by 0.04 × 10²¹ V/m² where it is small.", "The remaining notes are on the crystal's structure and ground state.", "DFT often gives a metal weak moments that the real one lacks, so this one's may not be real."]}, "run_times": {"this_property": ["r²SCAN single point with electric field gradients, 2 runs (14 atoms, spin-polarised): 39 s (7×7×7 k-mesh) and 58 s (9×9×9 k-mesh) on 16 vCPUs (Intel Xeon)."]}}